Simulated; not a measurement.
{"formula": "La5PSe4", "space_group": "I4/mmm", "property": "plasma frequency and Fermi velocity", "method": {"name": "r²SCAN+rVV10", "program": "The DFT code and BoltzTraP2 26.3.1", "known_error": "In our tests on 28 metals, its plasma frequencies missed the measured ones by 13% in the median and were mostly too high, most of all in the magnets Fe and FeSn, at 1.7 and 2.6 times the measured."}, "notes": ["BoltzTraP2 interpolated the bands from 1300 irreducible k-points. The sums over the Fermi surface are at 300 K, without spin–orbit coupling. The plasma frequency is Drude's, unscreened. All electrons are taken to have one mean free path λ, which isn't calculated. Correlations that make electrons heavier are left out."], "values": {"plasma_frequency_eV": 4.49, "rms_fermi_velocity_1e5_m_per_s": 6.59, "resistivity_times_mean_free_path_1e-16_ohm_m2": 16.7, "lowest_plasma_frequency_eV": 3.94, "highest_plasma_frequency_eV": 4.75, "resistivity_times_mean_free_path_along_best_axis_1e-16_ohm_m2": 15.0, "resistivity_times_mean_free_path_along_worst_axis_1e-16_ohm_m2": 21.7}, "structure": {"cell": {"a": 4.293, "c": 30.365}, "sites": [["La", "2a", 0, 0, 0], ["La", "4e", 0, 0, 0.2014], ["La", "4e", 0, 0, 0.4033], ["P", "2b", 0, 0, 0.5], ["Se", "4e", 0, 0, 0.1006], ["Se", "4e", 0, 0, 0.3016]], "relaxed_in": "r²SCAN+rVV10", "starting_structure": "a calculated one from the Alexandria database"}, "ground_state": {"method": "r²SCAN+rVV10", "program": "dft", "energy_above_hull_meV_per_atom": 15, "magnetic_order": "none"}, "notes_on_the_results": {"notes": ["The plasma frequency is 4.75 eV in the ab plane and 3.94 along c, with a root mean square of 4.49. On their own k-mesh, these sums have 0.50 states per eV and atom at the Fermi level.", "The resistivity times λ is 15.0 × 10⁻¹⁶ Ω m² in the ab plane and 21.7 along c, with a harmonic mean of 16.7."]}, "run_times": {"this_property": ["r²SCAN+rVV10 single point with band energies, 9 runs (10 atoms, 243 k-points): from 11 s (bands at 35 k-points) to 51 s (bands at 1,300 k-points) on 16 vCPUs (AMD EPYC), summing to 3.5 min.", "BoltzTraP2, band interpolation and Boltzmann transport, 5 runs (10 atoms, 7 bands): from 5 s (35 irreducible k-points) to 14 s (1,300 irreducible k-points) on 4 vCPUs (Intel Xeon), summing to 43 s.", "Together these used 60 vCPU-minutes."]}}